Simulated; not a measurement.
{"formula": "Be2Sn2As3P", "space_group": "C2", "property": "point defect", "of": {"defect": "C on As's site", "site": ["As", "4c", 0.2499, 0.7439, 0.6952]}, "method": {"name": "DD-RSH-CAM supercell at one k-point, with the atoms held where r²SCAN left them after a search in PBEsol, and corrected for its size", "program": "VASP 6.6.1, with our DFT code for the band gap and the permittivities, and pydefect 0.10.1 for the correction", "known_error": "Four deep acceptors' levels were 0.4 to 1.2 eV deeper than measured."}, "notes": ["Charges from +1 to −1 were calculated, in a supercell of 48 atoms whose images lie 10.4 Å apart. There, at one mean-value k-point, away from Γ, VASP relaxed eleven defect structures with PBEsol, and then, with r²SCAN, the best at each charge that the defect held. A relaxation stops, often at its first step in the second functional, once it is predicted to gain under 4 meV more in the first or 8 meV in the second, and that gain is counted. One that runs out of steps may have up to 50 meV left. The size correction (after Kumagai and Oba) uses a static permittivity of 12.8 to 13.1 by axis. Of two sites it is on the one that is lowest at a charge of −1, by 0.15 eV in PBEsol. Its other charges were started only there, and on another site its levels may differ.", "Only the nearest neighbours are listed, so longer bonds may be left out.", "A shallow level's depth isn't the hybrid's own, since the model takes its mass and permittivity from the study in r²SCAN."], "caution": "Some of these results are doubtful; see the notes after them.", "values": {"host_band_gap_eV": 1.38, "stable_charges": [0, -1], "transition_levels": [{"charges": "0/-1", "above_valence_band_eV": 0.03, "below_conduction_band_eV": 1.35, "kind": "shallow acceptor"}]}, "structure": {"cell": {"a": 12.473, "b": 5.562, "c": 5.561, "beta": 116.28}, "sites": [["Be", "4c", 0.1214, 0, 0.3804], ["Sn", "4c", 0.1241, 0.4876, 0.87], ["As", "2a", 0, 0.7955, 0], ["As", "4c", 0.2499, 0.7439, 0.6952], ["P", "2b", 0, 0.1954, 0.5]], "relaxed_in": "r²SCAN", "starting_structure": "a calculated one from the Open Quantum Materials Database"}, "ground_state": {"method": "r²SCAN", "program": "our DFT code", "energy_above_hull_meV_per_atom": 3, "magnetic_order": "none"}, "notes_on_the_results": {"notes": ["VASP then ran DD-RSH-CAM on two of the defect's structures and on the perfect cell, with the atoms held. Those are the states that were stable in r²SCAN or might become so, and the hybrid hasn't tested any other charge. The valence-band top is the perfect cell's highest level, moved by r²SCAN's step from its k-point to the true top, and the gap of 1.4 eV is DD-RSH-CAM's by our DFT code. These values leave out spin–orbit coupling, which narrows the ground state's gap by 0.09 eV. DD-RSH-CAM's share of exact exchange falls from 100% at short range to 9% at long range, which is the inverse of the crystal's electronic permittivity, and is half way between at 0.4 Å.", "As the Fermi level rises through the gap, the defect's charge goes from 0 to −1. (0/−1) is shallow: no deeper state of its hole was found, and a hydrogen-like model with a calculated band mass of 0.34 free-electron masses binds it by roughly 0.028 eV. No positive state was found to be stable in the gap.", "Counting from the valence-band top, the study from r²SCAN's energies, in HSE06's gap of 1.4 eV, has (0/−1) shallow, about 0.028 eV from the valence-band top by a hydrogen-like model.", "At a charge of −1, it has 2 Be at 1.83 Å and 2 Sn at 2.20 Å, where As had 2 Be at 2.28 Å and 2 Sn at 2.61 Å.", "In DD-RSH-CAM some of the charge is in a band at a charge of 0, so that state is left out.", "These further numbers aren't settled. A state at a charge of 0 isn't counted, since some of the charge is in a band. If it is counted, then by DD-RSH-CAM's own states, at 0 and −1, (0/−1) lies 0.07 eV above the valence-band top. The energy of so spread a hole depends on the cell. At its one k-point, the perfect crystal's highest filled level lies 0.36 eV below the valence-band top, and the hole gains up to 0.17 eV by exchange with itself.", "The remaining notes are on the crystal's structure and ground state.", "At its size, the gap in r²SCAN is typically 20 to 40% too narrow, by our tests, and can be under half the real one."]}, "run_times": {"this_property": ["Our DFT code, r²SCAN DFPT permittivity and Born charges with their ground state (8 atoms, 128 k-points, 432-point k-mesh for the density and further k-points of its own for the field's response): 76 s on 16 vCPUs (AMD EPYC).", "Our DFT code, RPA@r²SCAN dielectric matrix at one q-point with its ground state (8 atoms, 4 k-points, 722 empty bands, 150 eV screening cutoff): 18 s on 16 vCPUs (Intel Xeon).", "Our DFT code, DD-RSH-CAM single point (8 atoms, 5×5×5 k-mesh): 8.6 min on 16 vCPUs (AMD EPYC 7R43).", "Our DFT code, DD-RSH-CAM's screened stand-in single point with band energies (8 atoms, 5×5×5 k-mesh, bands at 3 k-points): 3.4 min on 16 vCPUs (Intel Xeon).", "Our DFT code, r²SCAN single point (8 atoms, 48 k-points): 5 s on 4 vCPUs (AMD EPYC 9R45).", "Our DFT code, HSE06 single point with band energies (8 atoms, 5×5×5 k-mesh, bands at 3 k-points): 2.9 min on 16 vCPUs (AMD EPYC).", "Our DFT code, r²SCAN single point with band energies (8 atoms, 135 k-points, bands at 4 k-points): 10 s on 4 vCPUs (Intel Xeon 6975P-C).", "Our DFT code, r²SCAN DFPT Γ-point phonons, permittivity and Born charges with their ground state (8 atoms, 128 k-points, 432-point k-mesh for the density and further k-points of its own for the field's response): 55 s on 16 vCPUs (AMD EPYC).", "pydefect, finite-size charge corrections, 11 runs: 2 to 3 s each on 4 vCPUs (AMD EPYC), summing to 25 s.", "Its runs, timed or not, include those on the perfect crystal, and the semilocal search for the defect's structures."]}}